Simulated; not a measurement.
{"formula": "Y8PtAs3Te4", "space_group": "R-3m", "property": "orbital make-up of the electronic states", "method": {"name": "r²SCAN+rVV10, with Löwdin's projections of the states", "program": "our DFT code", "known_error": "In our tests on 61 crystals, our DFT code and VASP agreed within 0.05 eV on a centre and 1 point on a share nine times in ten, but another choice of orbitals often changes a share by 10 to 60% of itself, and typically moves a centre by 0.1 eV, or by 0.3 for an early metal's d and 0.7 for a metal's p."}, "notes": ["Our DFT code projects the states on free atoms' orbitals, made orthogonal by Löwdin's method, and our own script averages over energy, so counts and shares are approximate.", "A shell's centre is the mean energy of the middle 80% of its filled states, over all its element's atoms, and its marks are the means around their 10% and 90% points. Its count includes its share of the bonds, so a formally empty shell has one too.", "Energies are from the Fermi level, and states are counted down to −12 eV, or −17 for Y 4d, As 4s, As 4p, Te 5s and Te 5p. A shell may have gaps between its marks, so its centre is a mean and needn't be a level. Weight in a distant band can pull a mark far out, and the centre too.", "Densities of states are of both spins, and are converged to about 5%, except beside narrow peaks and in dips. Those at the Fermi level are averaged over about 0.1 eV, so beside a steep edge they take in its tail.", "The rest of the states lies in shells that aren't named, such as most elements' outer s, or in no orbital, as between the atoms. Most metals' empty p shells aren't projected on, so their neighbours' counts and shares take in part of that weight.", "The d shell of Y is wide enough to take in part of the neighbours' states, so its weight in the filled states and at the Fermi level can be too high.", "These states are calculated without spin–orbit coupling, which would split Pt 5d and Te 5p."], "caution": "The crystal's structure or ground state is in some doubt; see the notes after the results.", "structure": {"cell": {"a": 8.401, "c": 21.09}, "sites": [["Y", "6c", 0, 0, 0.2605], ["Y", "18h", 0.1628, 0.8372, 0.0724], ["Pt", "3a", 0, 0, 0], ["As", "9e", 0.5, 0, 0], ["Te", "3b", 0, 0, 0.5], ["Te", "9d", 0.5, 0, 0.5]], "relaxed_in": "r²SCAN+rVV10", "starting_structure": "a calculated one from the Alexandria database"}, "values": {"filled_shells": {"Y 4d": {"electrons_per_atom": 2.0, "centre_eV": null, "lower_mark_eV": null, "upper_mark_eV": -0.2}, "Pt 5d": {"electrons_per_atom": 8.9, "centre_eV": -3.68, "lower_mark_eV": -4.2, "upper_mark_eV": -2.9}, "As 4s": {"electrons_per_atom": 1.5, "centre_eV": -11.22, "lower_mark_eV": -11.4, "upper_mark_eV": -10.9}, "As 4p": {"electrons_per_atom": 4.0, "centre_eV": -3.11, "lower_mark_eV": -4.5, "upper_mark_eV": -2.3}, "Te 5s": {"electrons_per_atom": 1.6, "centre_eV": -12.29, "lower_mark_eV": -12.7, "upper_mark_eV": -11.6}, "Te 5p": {"electrons_per_atom": 4.6, "centre_eV": -3.89, "lower_mark_eV": -5.2, "upper_mark_eV": -2.5}}, "states_at_the_fermi_level_per_eV_per_atom": 0.39, "mean_states_per_eV_per_atom_in_ranges_from_the_fermi_level": {"−1.5 to 0 eV": 0.21, "−0.3 to 0 eV": 0.55, "0 to 0.3 eV": 0.44, "0 to 1.5 eV": 0.45}, "shares_at_the_fermi_level_percent": {"Y 4d": 79, "Te 5p": 4, "As 4p": 3, "Pt 5d": 2, "the rest": 11}, "states_at_the_fermi_level_per_eV_per_atom_of_its_element": {"Y 4d": 0.62, "Pt 5d": 0.12, "As 4s": 0.003, "As 4p": 0.068, "Te 5s": 0.004, "Te 5p": 0.07}}, "ground_state": {"method": "r²SCAN+rVV10", "program": "our DFT code", "energy_above_hull_meV_per_atom": 41, "magnetic_order": "ferromagnetic", "kind_of_order_is_decided_in_this_method": false}, "notes_on_the_results": {"notes": ["Part of Y 4d lies far down, among the s bands, which pull its lower mark down to −8.3 eV, and can pull its centre too, which comes out at −3.06 eV, so neither is given as a value.", "Within 1.5 eV of the Fermi level the density of states, per eV and atom and averaged over about 0.1 eV, is highest (0.71) at the upper end of that range. Unaveraged, it is under 0.002, as in a gap or a very light band, from about −1.63 to −0.93 eV.", "The remaining notes are on the crystal's structure and ground state.", "The magnetic order is undecided, since a rougher run with opposed spins, which are slight within the atomic spheres, ended near or below parallel spins and wasn't followed up. DFT often gives a metal weak moments that the real one lacks, so this one's may not be real."]}, "run_times": {"this_property": ["Our DFT code, r²SCAN+rVV10 single point with density of states, 2 runs (16 atoms, 10×10×10 k-mesh for the density of states, spin-polarised): 2.0 min (5×5×5 k-mesh) and 2.7 min (8×8×8 k-mesh) on 16 vCPUs (AMD EPYC)."]}}